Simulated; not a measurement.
{"material": "amorphous Hf₀.₈La₀.₂O₁.₃₈N₀.₃₅ on 4H-SiC", "family": "amorphous insulators on GaN and silicon carbide", "design": {"channel": "4H-SiC", "host": "Hf", "guest": "La", "share": 0.2, "nitrogen": 0.2}, "what": "one cell of amorphous Hf₀.₈La₀.₂O₁.₃₈N₀.₃₅", "formula": "Hf29La7N13O49", "method": "Quenched from the melt with the learned potential PET-MAD, which also gave the vibrations, and relaxed with its cell in r²SCAN (our DFT code). The gap with vibrations is from one snapshot, so its difference from the gap at rest is noisy. A gap is at Γ. It passes over one filled level for every 20 anions, and up to as many empty ones that are spread over fewer than ten atoms. The optical permittivity is from r²SCAN in VASP.", "check_against_measurements": {"summary": "Barriers for holes were compared with 18 photoemission values from three groups, mostly of simple oxides on GaN. A change of insulator within one group's values was 0.63 eV off, against 1.03 eV for predicting no change, but among the metal oxides alone it was hardly better than predicting no change. Barriers for electrons failed the same check (1.6 eV off, no better than no change), and oxynitrides, the interface's own dipole and the other properties are unchecked.", "properties": {"barrier for holes": {"bar": "missed, with an error in a change of 0.63 eV, where 0.5 was allowed and predicting no change gives 1.03", "least_change_taken_as_resolved": "0.65 eV"}}, "failed": {"barrier for electrons": "an error in a change of 1.63 eV, against a bar of 0.50 and 1.60 for predicting no change"}}, "known_limit": "Against 12 measured cases on GaN and SiC, ten of this method's conduction edges were within about 0.8 eV, as often high as low. MgO's was about 3 eV too low, and that of an oxide of Al and Ti 1.5 eV too high. So a change in the barrier for electrons between insulators was no better than predicting none.", "caveats": ["By our own rule, a cell is partly crystallised if its cations' strongest Bragg peak is over half a perfect crystal's. Glassy ones have 0.15 to 0.4 of it, and some lie between.", "The hybrid's gaps of these glasses can miss those of real films by about 2 eV either way. Silica's is 9.9 eV against a measured 8.9 (Afanas'ev and Stesmans, 2000), and MgO's barriers on GaN are 2.3 eV for holes and 0.1 for electrons, against a measured 1.2 and 2.8 (Supardan and colleagues, 2019)."], "quench_ps": 13.8, "partly_crystallised": false, "density_g_cm3": 8.367, "optical_permittivity_zz": 4.581, "gap_ev": {"r2scan": 3.596, "hse06": 4.435, "dielectric_dependent_pbe0": 4.923, "dielectric_dependent_pbe0_with_vibrations": 4.555}, "cations": {"Hf": {"anions_around": 5.759, "median_bond_angstrom": 2.106}, "La": {"anions_around": 7.571, "median_bond_angstrom": 2.519}}, "largest_force_left_ev_angstrom": 0.052, "structure_from_learned_potential": {"lattice_angstrom": [[11.269, 0.0, 0.0], [0.0, 11.269, 0.0], [0.0, 0.0, 11.269]], "sites_fractional": [["O", 0.609, 0.5872, 0.9149], ["O", 0.3252, 0.2834, 0.698], ["O", 0.1424, 0.5875, 0.8894], ["N", 0.9206, 0.1562, 0.4447], ["Hf", 0.2309, 0.6668, 0.0146], ["La", 0.8227, 0.3949, 0.1514], ["O", 0.1327, 0.3401, 0.0524], ["Hf", 0.8927, 0.0614, 0.2951], ["Hf", 0.8545, 0.3073, 0.8507], ["O", 0.6296, 0.883, 0.5231], ["O", 0.8521, 0.6495, 0.0203], ["Hf", 0.885, 0.1569, 0.6172], ["O", 0.6419, 0.2904, 0.1816], ["O", 0.3112, 0.7756, 0.6268], ["O", 0.1949, 0.3717, 0.3218], ["Hf", 0.699, 0.8329, 0.3529], ["La", 0.5338, 0.4073, 0.0222], ["O", 0.9352, 0.0312, 0.1161], ["Hf", 0.205, 0.1254, 0.6215], ["La", 0.9162, 0.649, 0.8234], ["N", 0.0537, 0.2332, 0.6538], ["O", 0.6962, 0.0729, 0.0572], ["Hf", 0.6988, 0.9078, 0.7009], ["N", 0.3896, 0.0706, 0.631], ["Hf", 0.3679, 0.9213, 0.7443], ["Hf", 0.3516, 0.1255, 0.0266], ["La", 0.9678, 0.8311, 0.5662], ["O", 0.1039, 0.7899, 0.0389], ["Hf", 0.0679, 0.1726, 0.098], ["O", 0.332, 0.5051, 0.0093], ["O", 0.9515, 0.2572, 0.2328], ["O", 0.8055, 0.772, 0.7053], ["O", 0.8066, 0.3172, 0.6648], ["Hf", 0.1649, 0.984, 0.3762], ["Hf", 0.8963, 0.5634, 0.4311], ["Hf", 0.22, 0.6586, 0.7276], ["La", 0.5409, 0.517, 0.3497], ["N", 0.4725, 0.0358, 0.1241], ["Hf", 0.4714, 0.7554, 0.5294], ["N", 0.7149, 0.0167, 0.3184], ["O", 0.5508, 0.3525, 0.6936], ["Hf", 0.6844, 0.6769, 0.0608], ["Hf", 0.3471, 0.2628, 0.347], ["Hf", 0.846, 0.0408, 0.955], ["Hf", 0.2153, 0.6649, 0.3571], ["O", 0.4097, 0.2648, 0.9214], ["O", 0.9639, 0.9288, 0.8861], ["O", 0.737, 0.3795, 0.9505], ["O", 0.4953, 0.1537, 0.3674], ["O", 0.8292, 0.736, 0.4177], ["O", 0.5422, 0.7847, 0.0069], ["N", 0.181, 0.0638, 0.0039], ["N", 0.189, 0.4918, 0.6551], ["O", 0.563, 0.7233, 0.3659], ["O", 0.983, 0.4257, 0.8191], ["Hf", 0.5197, 0.0367, 0.5039], ["Hf", 0.1339, 0.9173, 0.9099], ["O", 0.2027, 0.9945, 0.7614], ["O", 0.0564, 0.6618, 0.4326], ["Hf", 0.4781, 0.1837, 0.7477], ["O", 0.4143, 0.9056, 0.4542], ["N", 0.1927, 0.6028, 0.1894], ["N", 0.4526, 0.0361, 0.8701], ["O", 0.748, 0.7941, 0.1831], ["O", 0.7152, 0.9304, 0.8805], ["O", 0.3638, 0.6254, 0.4455], ["O", 0.9014, 0.5552, 0.2526], ["O", 0.988, 0.9187, 0.3474], ["O", 0.0998, 0.1058, 0.2636], ["O", 0.1243, 0.9764, 0.5452], ["O", 0.5528, 0.5622, 0.5805], ["O", 0.7341, 0.4621, 0.4366], ["O", 0.3863, 0.5636, 0.7696], ["N", 0.2258, 0.1636, 0.4426], ["O", 0.8441, 0.9849, 0.6191], ["O", 0.4183, 0.3763, 0.4656], ["Hf", 0.6047, 0.1205, 0.2148], ["Hf", 0.4825, 0.6952, 0.8499], ["O", 0.0708, 0.7528, 0.7311], ["N", 0.8705, 0.5469, 0.6219], ["O", 0.9286, 0.2182, 0.9875], ["N", 0.5268, 0.8117, 0.7218], ["Hf", 0.06, 0.2585, 0.3874], ["O", 0.4149, 0.4157, 0.2239], ["Hf", 0.5666, 0.9614, 0.9873], ["Hf", 0.4037, 0.4413, 0.6281], ["La", 0.2119, 0.3845, 0.8592], ["Hf", 0.2471, 0.4298, 0.161], ["N", 0.307, 0.7801, 0.8813], ["O", 0.9963, 0.4117, 0.4579], ["O", 0.2184, 0.8306, 0.3123], ["O", 0.8261, 0.1372, 0.8039], ["Hf", 0.7078, 0.4618, 0.6088], ["O", 0.616, 0.0909, 0.6538], ["O", 0.3077, 0.2261, 0.1688], ["La", 0.964, 0.7444, 0.1903], ["Hf", 0.0226, 0.4201, 0.6371], ["O", 0.6421, 0.5406, 0.1572]]}, "structure_after_r2scan": {"lattice_angstrom": [[10.937, -0.311, 0.187], [-0.311, 11.242, 0.108], [0.187, 0.108, 11.497]], "sites_fractional": [["O", 0.6322, 0.6027, 0.9123], ["O", 0.3212, 0.2746, 0.6976], ["O", 0.1396, 0.5859, 0.9012], ["N", 0.8912, 0.1716, 0.4371], ["Hf", 0.2358, 0.6736, 0.0168], ["La", 0.8267, 0.4077, 0.1449], ["O", 0.1162, 0.3512, 0.0671], ["Hf", 0.8741, 0.0756, 0.2912], ["Hf", 0.8475, 0.288, 0.8498], ["O", 0.6479, 0.88, 0.5323], ["O", 0.8609, 0.6592, 0.0299], ["Hf", 0.8418, 0.1515, 0.6044], ["O", 0.6276, 0.2898, 0.1637], ["O", 0.3149, 0.7749, 0.6304], ["O", 0.1882, 0.3592, 0.3205], ["Hf", 0.711, 0.8342, 0.3619], ["La", 0.5337, 0.4131, 0.0252], ["O", 0.9373, 0.0138, 0.1168], ["Hf", 0.2093, 0.1194, 0.6172], ["La", 0.9045, 0.6276, 0.8348], ["N", 0.0512, 0.2302, 0.6154], ["O", 0.6925, 0.0563, 0.0609], ["Hf", 0.711, 0.8992, 0.7191], ["N", 0.4062, 0.0693, 0.6244], ["Hf", 0.3757, 0.9216, 0.7395], ["Hf", 0.3536, 0.1353, 0.021], ["La", 0.9661, 0.8136, 0.5734], ["O", 0.1142, 0.7969, 0.0418], ["Hf", 0.0593, 0.1744, 0.1002], ["O", 0.3331, 0.51, 0.0137], ["O", 0.8966, 0.2316, 0.1956], ["O", 0.8021, 0.7613, 0.7174], ["O", 0.8087, 0.3204, 0.675], ["Hf", 0.146, 0.9925, 0.3727], ["Hf", 0.9056, 0.5589, 0.4292], ["Hf", 0.2207, 0.6574, 0.7375], ["La", 0.5473, 0.5239, 0.3532], ["N", 0.4573, 0.0311, 0.1187], ["Hf", 0.4809, 0.7534, 0.5374], ["N", 0.69, 0.0196, 0.3259], ["O", 0.5516, 0.3607, 0.688], ["Hf", 0.6875, 0.6929, 0.0642], ["Hf", 0.3513, 0.2674, 0.3397], ["Hf", 0.847, 0.0253, 0.9608], ["Hf", 0.2302, 0.6885, 0.3542], ["O", 0.4177, 0.2723, 0.9104], ["O", 0.9655, 0.9224, 0.8831], ["O", 0.7475, 0.3829, 0.9478], ["O", 0.4896, 0.1538, 0.357], ["O", 0.8319, 0.7241, 0.4208], ["O", 0.5211, 0.7723, 0.0193], ["N", 0.1782, 0.0782, 0.9971], ["N", 0.1973, 0.488, 0.6629], ["O", 0.5679, 0.7269, 0.3688], ["O", 0.9904, 0.4063, 0.8183], ["Hf", 0.5426, 0.0377, 0.4849], ["Hf", 0.1367, 0.9247, 0.9128], ["O", 0.2051, 0.9898, 0.7574], ["O", 0.0677, 0.6708, 0.4303], ["Hf", 0.4841, 0.1891, 0.7366], ["O", 0.4312, 0.8995, 0.4551], ["N", 0.2046, 0.6152, 0.1965], ["N", 0.4628, 0.04, 0.8629], ["O", 0.7537, 0.8014, 0.1904], ["O", 0.7132, 0.8964, 0.9015], ["O", 0.3631, 0.6271, 0.4506], ["O", 0.9123, 0.5551, 0.2555], ["O", 0.9652, 0.9271, 0.3503], ["O", 0.0803, 0.1289, 0.2734], ["O", 0.1252, 0.9666, 0.5413], ["O", 0.5545, 0.5684, 0.5779], ["O", 0.7346, 0.4552, 0.4417], ["O", 0.3911, 0.5578, 0.7754], ["N", 0.2307, 0.1571, 0.4416], ["O", 0.8565, 0.979, 0.6254], ["O", 0.4154, 0.3754, 0.466], ["Hf", 0.5936, 0.1183, 0.2049], ["Hf", 0.4893, 0.6906, 0.8528], ["O", 0.0645, 0.7333, 0.7329], ["N", 0.8774, 0.5472, 0.6213], ["O", 0.9429, 0.1947, 0.9629], ["N", 0.5321, 0.8103, 0.7248], ["Hf", 0.063, 0.2543, 0.4244], ["O", 0.4128, 0.4276, 0.2309], ["Hf", 0.5525, 0.9528, 0.9893], ["Hf", 0.392, 0.4437, 0.624], ["La", 0.2135, 0.3869, 0.8706], ["Hf", 0.242, 0.44, 0.1702], ["N", 0.3121, 0.7807, 0.8767], ["O", 0.0096, 0.4188, 0.4617], ["O", 0.2146, 0.8541, 0.3007], ["O", 0.7931, 0.117, 0.8097], ["Hf", 0.7052, 0.4626, 0.6099], ["O", 0.6457, 0.1221, 0.616], ["O", 0.3156, 0.2383, 0.1561], ["La", 0.9709, 0.7584, 0.1963], ["Hf", 0.0214, 0.4163, 0.639], ["O", 0.6454, 0.5489, 0.1556]]}, "run_times": ["r²SCAN and HSE06 on the channel's crystal in our DFT code (8 atoms): 8 s on 16 vCPUs (Intel Xeon).", "melt, quench and vibrations of the glass with PET-MAD, 6 runs (98 atoms): 1,783 to 2,175 s each on 4 vCPUs (AMD EPYC).", "r²SCAN relaxation of the glass in our DFT code, 6 runs (98 atoms): 280 to 659 s each on 16 vCPUs (AMD EPYC, Intel Xeon).", "levels of the glass in our DFT code, once with HSE06 and twice with dielectric-dependent PBE0, 6 runs (98 atoms): 668 to 1,405 s each on 16 vCPUs (AMD EPYC, Intel Xeon).", "melt and quench of the insulator on the channel with PET-MAD, 10 runs (274 atoms): 1,277 to 2,899 s each on 16 vCPUs (AMD EPYC).", "r²SCAN relaxation of the stack in our DFT code, 10 runs (370 atoms): 274 to 670 s each on 16 vCPUs (AMD EPYC, Intel Xeon)."]}